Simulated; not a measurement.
{"material": "amorphous Si₈₉La₁₁ oxynitride with 6% N", "family": "silicate glasses and oxynitrides", "design": {"base": "Si", "second": "La", "second_percent": 11, "third": null, "third_percent": 0, "fourth": null, "fourth_percent": 0, "nitrogen": 6}, "nominal_atomic_percent": {"La": 3.81, "N": 3.92, "O": 61.46, "Si": 30.81}, "method": "One cell of this glass, which learned potentials quenched from the melt and DFT then relaxed. One cell's values scatter about the glass's. Springs kept the hot anions from pairing. So fast a quench leaves more disorder than a real glass has, and the composition may really crystallise or unmix. VASP then calculated the cells in r²SCAN+rVV10 at one k-point, without spin. A cell counts as relaxed if no force is over 0.15 eV/Å. A learned potential proposes how the ions follow a strain or a field, and directions in which it slides are pinned. That can leave one cell's modulus a fifth too high. The moduli are Voigt's averages, an upper bound. Neighbours are counted within 1.32 times the cation's usual distance to its three nearest anions, and their means are over the cations. The mean bond length averages each kind of bond's median. The formation energy is from the elements' crystals and molecules, whose runs had their own cutoff and k-meshes, with no correction. The electrons' responses are plain r²SCAN's. The spectrum is of independent electrons on a finer mesh, with the empty bands raised by HSE06's shift. Tauc's line is fitted where α is 30,000 to 200,000 per cm, and no gap is given where it ends well below the cells' lowest transitions. The index is at 633 nm, from ε∞ in a finite field, with that spectrum's dispersion.", "check_against_measurements": {"summary": "Against measurements on dense films and bulk glasses of oxides and oxynitrides, this method's mean error, and its root-mean-square error in a change, were: density 1% low and 5% (45 cases); Young's modulus 18% low and 21% (29 cases); index 1% high and 3% (34 cases); dielectric constant κ 3% low and 37% (76 cases); Tauc gap 13% low and 23% (31 cases, and 1 with no value). Over amorphous materials of all sorts, they were 1% high and 2% for 50 bond lengths, and 1% high and 13% for 53 coordination numbers. No formation energy or thermal conductivity was compared.", "properties": {"density": {"bar": "met", "least_change_taken_as_resolved": "12%"}, "Young's modulus": {"bar": "missed, with an error in a change of 21% (23% among films), against a bar of 11% and 64% for predicting no change", "least_change_taken_as_resolved": "26%"}, "refractive index": {"bar": "missed, with an error in a change of 4.1% among films, against a bar of 3.5% and 19% for predicting no change", "least_change_taken_as_resolved": "7%"}, "dielectric constant κ": {"bar": "missed, with an error in a change of 37% (45% among films), against a bar of 15% and 90% for predicting no change", "least_change_taken_as_resolved": "45%"}, "Tauc gap": {"bar": "missed, with an error in a change of 23%, against a bar of 9% and 39% for predicting no change", "least_change_taken_as_resolved": "26%"}, "mean bond length": {"bar": "missed, with an error in a change of 2.7% among films, against a bar of 2% and 22% for predicting no change", "least_change_taken_as_resolved": "4%"}, "mean coordination number": {"bar": "missed, with an error in a change of 13% (15% among films), against a bar of 10% and 69% for predicting no change", "least_change_taken_as_resolved": "17%"}}}, "atoms_in_the_cell": {"La": 4, "N": 4, "O": 62, "Si": 31}, "density_g_per_cm3": 2.906, "youngs_modulus_gpa": 70.767, "mean_coordination": 4.171, "mean_bond_length_angstrom": 1.748, "formation_energy_ev_per_atom": -2.918, "static_dielectric_constant": 6.5, "refractive_index": 1.592, "tauc_gap_ev": 6.388, "bulk_modulus_gpa": 44.114, "shear_modulus_gpa": 28.705, "electronic_dielectric_constant": 2.502, "hse06_gap_between_levels_at_gamma_ev": 5.174, "failures": [], "structure_from_the_learned_potential": {"cubic_cell_side_angstrom": 11.199, "positions_angstrom": {"La": [[11.164, 5.036, 10.762], [7.695, 5.018, 4.254], [5.368, 4.242, 0.901], [2.008, 0.852, 0.343]], "N": [[3.248, 9.099, 4.222], [1.016, 9.928, 10.536], [8.916, 1.01, 6.681], [1.844, 6.76, 3.74]], "O": [[0.759, 1.89, 3.81], [6.605, 3.692, 10.405], [1.989, 7.76, 6.265], [9.245, 5.692, 6.677], [5.742, 8.04, 4.118], [3.272, 3.18, 8.355], [7.831, 10.325, 8.361], [4.473, 6.838, 6.08], [8.924, 2.552, 10.964], [3.769, 10.501, 6.606], [8.72, 4.029, 8.767], [10.311, 9.887, 6.538], [0.17, 7.255, 10.628], [3.93, 7.342, 2.202], [7.511, 1.688, 8.938], [3.375, 7.104, 8.387], [7.594, 3.274, 5.796], [5.413, 5.108, 3.826], [3.698, 10.888, 10.972], [9.101, 5.537, 0.169], [2.709, 7.57, 10.8], [2.455, 5.228, 6.794], [5.014, 6.2, 10.241], [4.975, 9.673, 2.148], [2.0, 5.53, 1.671], [4.403, 3.774, 6.004], [9.542, 2.751, 4.231], [9.463, 9.501, 10.133], [10.17, 3.339, 6.65], [3.758, 2.792, 11.053], [0.368, 0.871, 6.259], [0.312, 4.43, 3.469], [10.665, 0.149, 8.678], [6.749, 6.621, 0.808], [8.981, 0.93, 2.045], [2.472, 0.467, 4.701], [7.496, 10.092, 2.329], [5.038, 10.129, 8.846], [2.698, 5.058, 10.055], [9.492, 10.349, 4.039], [10.606, 0.577, 0.048], [6.155, 0.465, 7.013], [8.9, 7.997, 7.911], [2.028, 2.762, 6.038], [1.452, 8.343, 1.523], [6.305, 10.705, 11.184], [11.117, 5.032, 8.508], [7.391, 0.858, 4.101], [7.141, 6.898, 6.044], [5.063, 8.565, 10.94], [7.241, 8.008, 9.773], [5.14, 2.569, 3.85], [5.779, 0.926, 2.088], [7.408, 4.371, 1.922], [1.366, 2.737, 10.254], [9.371, 7.919, 5.271], [0.501, 9.022, 4.489], [8.665, 6.426, 2.736], [2.966, 4.13, 3.757], [4.996, 11.169, 4.434], [5.905, 9.05, 6.598], [10.71, 2.718, 1.683]], "Si": [[3.028, 3.713, 6.859], [10.73, 10.532, 10.102], [7.896, 3.04, 9.757], [4.963, 10.101, 10.439], [1.85, 8.151, 4.697], [4.516, 8.522, 3.165], [1.762, 5.118, 3.301], [2.317, 7.122, 2.093], [10.86, 2.949, 3.313], [10.375, 0.2, 7.093], [8.127, 5.78, 1.383], [8.988, 2.541, 5.849], [5.235, 10.357, 7.287], [8.393, 11.142, 3.174], [5.832, 1.14, 3.708], [10.209, 9.288, 5.049], [8.695, 7.194, 6.558], [2.796, 3.402, 9.907], [8.352, 8.972, 9.082], [3.599, 10.592, 4.998], [6.107, 7.372, 10.728], [5.769, 7.719, 5.711], [3.061, 6.716, 6.873], [4.488, 3.965, 4.401], [3.431, 6.499, 9.864], [6.157, 10.619, 1.585], [1.407, 1.522, 5.254], [9.713, 1.688, 0.838], [9.861, 4.538, 7.706], [1.238, 8.343, 11.043], [7.606, 0.626, 7.744]]}}, "structure_relaxed_by_dft": {"cubic_cell_side_angstrom": 11.224, "positions_angstrom": {"La": [[11.162, 5.063, 10.685], [7.695, 5.021, 4.274], [5.429, 4.21, 0.859], [1.996, 0.848, 0.266]], "N": [[3.242, 9.144, 4.224], [1.003, 9.954, 10.556], [8.933, 0.999, 6.686], [1.837, 6.782, 3.759]], "O": [[0.731, 1.889, 3.862], [6.656, 3.727, 10.362], [2.007, 7.801, 6.287], [9.228, 5.679, 6.686], [5.743, 8.076, 4.119], [3.27, 3.224, 8.374], [7.862, 10.336, 8.369], [4.494, 6.881, 6.099], [8.919, 2.541, 11.025], [3.788, 10.517, 6.627], [8.845, 4.004, 8.811], [10.333, 9.904, 6.566], [0.191, 7.271, 10.602], [3.906, 7.382, 2.208], [7.569, 1.681, 8.958], [3.397, 7.129, 8.416], [7.595, 3.272, 5.817], [5.41, 5.124, 3.846], [3.727, 10.897, 11.017], [9.131, 5.529, 0.189], [2.725, 7.621, 10.833], [2.489, 5.267, 6.788], [5.024, 6.224, 10.279], [4.988, 9.702, 2.153], [1.986, 5.534, 1.689], [4.399, 3.744, 6.003], [9.532, 2.747, 4.225], [9.476, 9.503, 10.156], [10.189, 3.331, 6.621], [3.762, 2.82, 11.05], [0.38, 0.862, 6.313], [0.304, 4.432, 3.506], [10.661, 0.147, 8.709], [6.782, 6.621, 0.809], [9.004, 0.906, 2.062], [2.484, 0.5, 4.758], [7.515, 10.099, 2.347], [5.066, 10.13, 8.875], [2.701, 5.102, 10.091], [9.502, 10.365, 4.076], [10.607, 0.571, 0.046], [6.166, 0.47, 7.053], [8.905, 7.991, 7.926], [1.99, 2.801, 6.075], [1.405, 8.335, 1.519], [6.335, 10.719, 11.212], [11.194, 5.062, 8.426], [7.405, 0.854, 4.118], [7.16, 6.928, 6.034], [5.094, 8.58, 10.988], [7.255, 8.019, 9.792], [5.142, 2.578, 3.822], [5.819, 0.922, 2.091], [7.432, 4.374, 1.93], [1.347, 2.808, 10.266], [9.417, 7.923, 5.296], [0.507, 9.056, 4.514], [8.688, 6.423, 2.762], [2.957, 4.133, 3.764], [5.0, 11.207, 4.441], [5.939, 9.085, 6.605], [10.73, 2.703, 1.708]], "Si": [[3.027, 3.74, 6.867], [10.734, 10.546, 10.129], [7.956, 3.035, 9.77], [4.989, 10.114, 10.47], [1.856, 8.18, 4.714], [4.506, 8.556, 3.169], [1.752, 5.138, 3.327], [2.295, 7.133, 2.102], [10.874, 2.951, 3.337], [10.391, 0.194, 7.117], [8.155, 5.787, 1.399], [8.986, 2.526, 5.847], [5.251, 10.377, 7.313], [8.408, 11.15, 3.198], [5.845, 1.146, 3.714], [10.238, 9.304, 5.074], [8.713, 7.196, 6.564], [2.792, 3.451, 9.922], [8.368, 8.977, 9.096], [3.604, 10.629, 5.016], [6.132, 7.382, 10.765], [5.79, 7.757, 5.711], [3.083, 6.759, 6.894], [4.485, 3.966, 4.399], [3.442, 6.542, 9.902], [6.181, 10.632, 1.592], [1.398, 1.538, 5.301], [9.729, 1.678, 0.86], [9.914, 4.534, 7.679], [1.236, 8.369, 11.063], [7.632, 0.618, 7.759]]}}, "run_times": ["melt and quench on the learned potential PET-MAD-S 1.6 (with VASP's single points, to correct its pressure), 6 runs (101 atoms): 3,237 to 3,638 s each on 4 vCPUs (Intel Xeon).", "r²SCAN+rVV10 relaxation in VASP, 6 runs (101 atoms): 338 to 3,074 s each on 16 vCPUs (AMD EPYC, Intel Xeon).", "r²SCAN response to a field in VASP, 4 runs (101 atoms): 964 to 1,842 s each on 16 vCPUs (AMD EPYC, Intel Xeon).", "r²SCAN response to a field in VASP (again, by damped steps, as the Born charges had missed their sum rule) (101 atoms): 2,418 s on 16 vCPUs (AMD EPYC).", "r²SCAN+rVV10 force constants in VASP, 4 runs (101 atoms): 484 to 1,124 s each on 16 vCPUs (AMD EPYC).", "r²SCAN+rVV10 elastic constants in VASP, 6 runs (101 atoms): 794 to 1,490 s each on 16 vCPUs (AMD EPYC, Intel Xeon).", "HSE06 levels in VASP, 4 runs (101 atoms): 218 to 329 s each on 16 vCPUs (AMD EPYC).", "r²SCAN optical spectrum in VASP, 4 runs (101 atoms): 666 to 791 s each on 16 vCPUs (AMD EPYC, Intel Xeon)."]}